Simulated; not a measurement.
{"formula": "Tl2MnSb2S6", "space_group": "C2/m", "property": "band gap", "method": {"name": "HSE06, without phonons or spin–orbit coupling", "program": "dft", "known_error": "In our tests HSE06 left no gap in two magnets that are measured to have one of about 1 eV or more."}, "notes": ["The calculation keeps the crystal's symmetry, so it could miss a gap that needs orbitals or charges to order, or atoms to pair.", "The remaining notes are on the crystal's structure and ground state.", "Without a U, r²SCAN+rVV10 can turn an insulating sulfide or selenide with moments into a metal, as r²SCAN did GaV₄S₈ in our tests, though most such metals had no gap in HSE06 either.", "r²SCAN+rVV10 can give a metal moments that are too large, or that the real one lacks, and can choose the wrong order."], "structure": {"cell": {"a": 6.568, "b": 11.21, "c": 7.691, "beta": 107.53}, "sites": [["Tl", "4g", 0, 0.1748, 0], ["Mn", "2c", 0, 0, 0.5], ["Sb", "4h", 0, 0.3341, 0.5], ["S", "4i", 0.2514, 0, 0.2948], ["S", "8j", 0.2231, 0.1535, 0.6934]], "relaxed_in": "r²SCAN+rVV10", "starting_structure": "a calculated one from the Alexandria database"}, "values": {"band_gap_eV": 0.0}, "ground_state": {"method": "r²SCAN+rVV10", "program": "dft", "energy_above_hull_meV_per_atom": 78, "band_gap_eV": 0.0, "band_gap_with_spin_orbit_eV": 0.0, "magnetic_order": "ferromagnetic"}, "notes_on_the_results": {"notes": ["It isn't counted as a half-metal in HSE06: the minority spin has a gap of 1.42 eV, but the Fermi level lies at or beyond its lower edge."]}, "run_times": {"this_property": ["HSE06 single point with band energies, 2 runs (11 atoms, 63 k-points, bands at 15 k-points, spin-polarised): 98 s to 2.5 min each on 16 vCPUs (Intel Xeon).", "PBEsol+U single point, 2 runs (11 atoms, 12 k-points, spin-polarised): 8 to 10 s each on 4 vCPUs (Intel Xeon).", "PBEsol+U search for the lowest filling of the orbitals (11 atoms, 12 k-points, spin-polarised, light settings): 9 s on 4 vCPUs (Intel Xeon).", "Together these used 67 vCPU-minutes."]}}